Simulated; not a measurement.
{"material": "amorphous Si₆₀La₄₀ oxide", "nominal_atomic_percent": {"La": 14.29, "O": 64.29, "Si": 21.43}, "how_its_cells_were_made": "The learned potential PET-MAD-S 1.6 cooled 6 melts of about 98 atoms (starting temperature 3800 to 4300 K) at 83 to 94 K/ps, with its pressure corrected to DFT's, to 45% of their starting temperature, and then to 300 K in a few ps. VASP, in r²SCAN+rVV10 without spin, then relaxed each glass's atoms and volume at 0 K. Springs kept the hot anions from pairing. So fast a quench leaves more disorder than a real glass has, and the composition may really crystallise or unmix.", "cell": "Number 5 of 6. One cell's values scatter about the glass's.", "atoms_in_the_cell": {"La": 14, "O": 63, "Si": 21}, "structure": {"method": "A learned potential's quench, last relaxed in r²SCAN+rVV10 by our DFT code.", "cubic_cell_side_angstrom": 11.224, "positions_angstrom": {"La": [[2.15, 7.21, 3.38], [6.21, 7.64, 3.48], [2.53, 1.66, 9.08], [2.74, 5.52, 10.42], [8.36, 3.61, 9.53], [2.49, 3.06, 2.76], [11.21, 9.38, 0.77], [5.79, 7.52, 7.77], [6.05, 2.21, 4.03], [8.84, 6.14, 5.75], [10.85, 2.2, 5.94], [11.03, 9.49, 6.59], [8.9, 10.93, 3.63], [10.56, 4.95, 2.04]], "O": [[7.14, 0.84, 2.33], [3.68, 6.9, 6.44], [8.85, 3.4, 2.22], [6.87, 0.78, 6.2], [1.96, 2.07, 6.64], [3.17, 9.62, 0.91], [7.79, 10.9, 11.18], [8.64, 6.64, 3.32], [10.24, 0.47, 1.63], [9.25, 11.09, 6.66], [4.8, 11.14, 5.2], [0.02, 4.34, 6.73], [8.84, 1.91, 4.46], [0.49, 2.86, 1.19], [5.37, 7.92, 1.2], [2.9, 7.05, 1.05], [9.76, 7.51, 10.16], [3.76, 0.12, 2.88], [1.59, 5.06, 2.87], [4.81, 2.94, 2.01], [2.42, 8.65, 7.82], [1.44, 3.87, 9.09], [7.64, 0.43, 8.72], [10.43, 5.27, 8.91], [2.28, 10.53, 4.91], [9.94, 1.86, 10.5], [1.21, 9.0, 10.09], [3.88, 3.4, 10.71], [8.82, 2.37, 7.45], [1.07, 10.07, 2.68], [5.37, 4.91, 6.46], [11.0, 11.03, 4.84], [0.67, 0.6, 10.88], [11.09, 7.39, 2.53], [1.57, 6.19, 8.06], [4.39, 5.97, 4.08], [4.47, 5.49, 8.8], [9.63, 7.91, 7.51], [1.19, 1.49, 3.72], [5.46, 10.68, 0.93], [5.91, 9.63, 7.1], [4.09, 3.0, 7.57], [9.23, 5.11, 11.15], [0.24, 0.92, 8.27], [4.09, 8.85, 3.88], [3.91, 2.56, 4.8], [2.84, 4.57, 5.84], [10.01, 4.25, 4.42], [6.13, 1.82, 0.02], [1.22, 7.56, 5.74], [6.94, 9.85, 4.55], [0.49, 5.99, 11.16], [7.82, 8.98, 9.24], [6.83, 7.1, 5.72], [9.85, 8.41, 4.74], [3.55, 1.15, 0.54], [7.36, 4.04, 4.42], [9.15, 9.04, 2.21], [3.79, 8.19, 10.08], [7.8, 6.43, 8.56], [6.38, 3.63, 8.64], [9.85, 10.52, 9.69], [3.14, 10.72, 9.24]], "Si": [[8.2, 10.5, 9.69], [8.75, 3.42, 3.82], [3.75, 10.37, 4.24], [2.61, 9.22, 9.38], [5.1, 4.26, 7.98], [9.69, 7.88, 3.21], [8.78, 7.68, 8.85], [8.17, 0.9, 7.22], [3.16, 2.98, 6.17], [10.33, 5.99, 10.39], [6.71, 0.49, 0.84], [1.09, 11.12, 3.9], [10.9, 1.58, 0.71], [4.14, 5.55, 5.59], [3.94, 10.98, 1.31], [4.67, 2.43, 0.49], [2.18, 7.28, 6.98], [6.18, 10.52, 5.82], [0.59, 4.83, 8.11], [10.76, 0.66, 9.66], [3.95, 8.18, 0.56]]}}, "density": {"method": "The volume that VASP's r²SCAN+rVV10 gave after the learned potential's quench.", "known_error": "It was 4% from the measured density (root mean square) in 45 oxide glasses and dense films.", "g_per_cm3": 4.16}, "thermal_conductivity": {"method": "Calculated by the harmonic theory of Allen and Feldman, in r²SCAN+rVV10 without spin, by our plane-wave PAW DFT code. That relaxed the cell's atoms again at its volume, to 0.003 eV/Å, and found its force constants by perturbation theory, at 500 eV and Γ. They were interpolated to 4×4×4 wavevectors, with the long-ranged forces of the Born charges. A mode's diffusivity sums its couplings to the others by the heat flux, and we gave that sum's delta function a Gaussian's standard deviation of 1.2 meV, which is four spacings of the lower half of the modes. The modes have Bose–Einstein statistics, and the structure is frozen at every temperature. Anharmonicity, the long free paths of sound waves, any electrons' heat and a film's interfaces are left out.", "known_error": "It usually reads low, and it failed its check on films. For about 55 bulk oxide glasses at room temperature, it gave a median 0.8 of the measured value, and 0.65 to 1.1 for eight in ten. About a quarter of those were measured as diffusivities, which we multiplied by our own heat capacities. For 19 oxide and nitride films the median was 0.8 too, but that range was 0.5 to 1.6, and it predicted the changes between one laboratory's films no better than assuming none. In–Zn and In–Ga–Zn oxides read 0.45 to 0.75, and no oxide of Hf or Zr could be checked. Other temperatures are nearly unchecked, and the cold values can be much lower still, as Si₃N₄'s was at 100 K.", "at_300_k_w_per_m_k": 0.547, "along_x_y_and_z_at_300_k_w_per_m_k": [0.544, 0.528, 0.567], "by_temperature_w_per_m_k": {"100 K": 0.312, "150 K": 0.405, "200 K": 0.468, "250 K": 0.513, "300 K": 0.547, "400 K": 0.594, "500 K": 0.623, "600 K": 0.643}}, "dielectric_response": {"method": "Perturbation theory in r²SCAN+rVV10 by our DFT code, on a shifted 2×2×2 mesh, with the ions' part from the harmonic modes at Γ. One soft mode can dominate that part in a cell.", "known_error": "These weren't themselves checked against measurements. In 356 oxide cells both constants were a median 2% above those of a method in VASP, whose static constant erred by about 25% against measured oxides. That one was 1.6 to 1.8 times too high for five of nine films with much La or Zr, and only 0.4 to 0.6 of the four highest measured constants, those of Nb₂O₅, SrTa₂O₆, LaLuO₃ and a bismuth borate.", "electronic_dielectric_constant": 3.03, "static_dielectric_constant": 13.0, "mean_born_charges_e": {"La": 4.01, "O": -1.94, "Si": 3.15}}, "run_times": ["r²SCAN+rVV10 relaxation, perturbation theory with a field and Allen–Feldman sums in our DFT code (98 atoms): 563 s on 16 vCPUs (AMD EPYC)."]}